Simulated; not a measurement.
{"formula": "NH4AlF4", "space_group": "P4_2/mbc", "property": "spin–orbit splittings at the band edges", "method": {"name": "r²SCAN with spin–orbit coupling", "program": "dft", "known_error": "In our tests on 11 semiconductors with no atom heavier than tellurium, r²SCAN's split-off energies were typically 5% under the measured ones (in Carrier and Wei, arXiv:cond-mat/0403409), while its gaps are usually too narrow, and its spin splittings have had only one test against measurement (Sakano et al., arXiv:1205.3005)."}, "notes": ["The bands, and so the gap, were made self-consistent with spin–orbit coupling, with no atom moved.", "The crystal has an inversion, which with time reversal keeps every level twofold, so no band's spins are split.", "The remaining notes are on the crystal's structure and ground state.", "The gap in r²SCAN+rVV10 is typically 20 to 30% too narrow, by our tests."], "values": {"r²SCAN_gap_without_the_coupling_eV": 7.98, "r²SCAN_gap_with_the_coupling_eV": 7.97, "valence_top_at": "Γ", "conduction_bottom_at": "Γ", "valence_spin_splitting_meV": 0, "valence_spin_splitting_coefficient_α_eV_Å": 0, "conduction_spin_splitting_meV": 0, "conduction_spin_splitting_coefficient_α_eV_Å": 0}, "structure": {"cell": {"a": 5.016, "c": 12.609}, "sites": [["N", "4b", 0, 0, 0.25], ["H", "16i", 0.0013, 0.1684, 0.2033], ["Al", "4c", 0, 0.5, 0], ["F", "8f", 0, 0.5, 0.1407], ["F", "8h", 0.1958, 0.1962, 0]], "relaxed_in": "r²SCAN+rVV10", "starting_structure": "a measured one from the Crystallography Open Database"}, "ground_state": {"method": "r²SCAN+rVV10", "program": "dft", "energy_above_hull_meV_per_atom": 0, "magnetic_order": "none"}, "notes_on_the_results": {"notes": ["Without the coupling, neither edge is a threefold level that lies clear of the other bands, so no split-off energy is given."]}, "run_times": {"this_property": ["r²SCAN single point (40 atoms, 32 k-points): 9 s on 4 vCPUs (AMD EPYC).", "r²SCAN single point (40 atoms, 128 k-points): 7 s on 16 vCPUs (AMD EPYC).", "r²SCAN single point with band energies (40 atoms, 32 k-points, bands at 43 k-points): 5 s on 16 vCPUs (AMD EPYC).", "r²SCAN single point with band energies (40 atoms, 32 k-points, bands at 3 k-points): 8 s on 4 vCPUs (AMD EPYC).", "r²SCAN+SOC single point with band energies (40 atoms, 32 k-points, with a search for the band edges over many further k-points): 14 s on 16 vCPUs (AMD EPYC).", "Together these used 8.1 vCPU-minutes."]}}